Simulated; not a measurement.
{"formula": "Mg2Hf4CN", "space_group": "P-3m1", "property": "plasma frequency and Fermi velocity", "method": {"name": "r²SCAN", "program": "The DFT code and BoltzTraP2 26.3.1", "known_error": "In our tests on 28 metals, its plasma frequencies missed the measured ones by 13% in the median and were mostly too high, most of all in the magnets Fe and FeSn, at 1.7 and 2.6 times the measured."}, "notes": ["BoltzTraP2 interpolated the bands from 423 irreducible k-points. The sums over the Fermi surface are at 300 K, without spin–orbit coupling. The plasma frequency is Drude's, unscreened. All electrons are taken to have one mean free path λ, which isn't calculated. Correlations that make electrons heavier are left out."], "structure": {"cell": {"a": 3.262, "c": 15.404}, "sites": [["Mg", "2d", "1/3", "2/3", 0.2526], ["Hf", "2d", "1/3", "2/3", 0.5784], ["Hf", "2d", "1/3", "2/3", 0.9198], ["C", "1a", 0, 0, 0], ["N", "1b", 0, 0, 0.5]], "relaxed_in": "r²SCAN", "starting_structure": "a calculated one from the Open Quantum Materials Database"}, "values": {"plasma_frequency_eV": 3.85, "rms_fermi_velocity_1e5_m_per_s": 4.79, "resistivity_times_mean_free_path_1e-16_ohm_m2": 16.8, "lowest_plasma_frequency_eV": 2.02, "highest_plasma_frequency_eV": 4.49, "resistivity_times_mean_free_path_along_best_axis_1e-16_ohm_m2": 12.6, "resistivity_times_mean_free_path_along_worst_axis_1e-16_ohm_m2": 50.3}, "ground_state": {"method": "r²SCAN", "program": "dft", "energy_above_hull_meV_per_atom": 75, "magnetic_order": "none"}, "notes_on_the_results": {"notes": ["The plasma frequency is 4.49 eV in the ab plane and 2.02 along c, with a root mean square of 3.85. On their own k-mesh, these sums have 0.44 states per eV and atom at the Fermi level.", "The resistivity times λ is 12.6 × 10⁻¹⁶ Ω m² in the ab plane and 50.3 along c, with a harmonic mean of 16.8."]}, "run_times": {"this_property": ["r²SCAN single point with band energies (8 atoms, 288 k-points, bands at 62 k-points): 10 s on 4 vCPUs (AMD EPYC).", "r²SCAN single point with band energies, 4 runs (8 atoms, 288 k-points): from 9 s (bands at 182 k-points) to 16 s (bands at 320 k-points) on 16 vCPUs (AMD EPYC), summing to 53 s.", "BoltzTraP2, band interpolation and Boltzmann transport, 3 runs (8 atoms, 6 bands): from 4 s (62 irreducible k-points) to 5 s (423 irreducible k-points) on 4 vCPUs (AMD EPYC), summing to 13 s.", "Together these used 16 vCPU-minutes."]}}